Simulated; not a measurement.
{"material": "Ba₀.₅Sr₀.₅Sn₀.₂₅Ti₀.₇₅O₃/Ca₀.₅Pb₀.₅SnO₃ on Ba₀.₅Sr₀.₅Sn₀.₂₅Ti₀.₇₅O₃(001)", "family": "junctions of perovskite oxides", "design": {"substrate": "Ba0.5Sr0.5Sn0.25Ti0.75O3", "face": "001", "first": "Ba0.5Sr0.5Sn0.25Ti0.75O3", "second": "Ca0.5Pb0.5SnO3"}, "junction": "Ba₀.₅Sr₀.₅Sn₀.₂₅Ti₀.₇₅O₃/Ca₀.₅Pb₀.₅SnO₃ on Ba₀.₅Sr₀.₅Sn₀.₂₅Ti₀.₇₅O₃(001)", "structure": "perovskite", "substrate": "Ba₀.₅Sr₀.₅Sn₀.₂₅Ti₀.₇₅O₃", "face": "(001)", "method": {"program": "dft", "version": "0.2.0 for most permittivities and relaxations of superlattices", "settings": "PAW at 520 eV. Each layer is relaxed in r²SCAN as a strained bulk crystal. Its band edges are those of a dielectric-dependent hybrid, which is PBE0 with its share of exact exchange set once to the inverse of the layer's electronic permittivity in r²SCAN. r²SCAN adds the shifts from a finer k-mesh and from spin–orbit coupling. The potentials at the atoms of an r²SCAN superlattice line up the two layers, whose middles are held while the interfaces relax, and the barriers are the mean of its two interfaces'."}, "check_against_measurements": {"summary": "The barrier for holes was compared with five measured junctions (Schafranek et al., 2011; Treske et al., 2015; Baniecki et al., 2017; Kim et al., 2019; Hoffmann et al., 2026), which are too few for a verdict. Two of the five are photoemission values that their authors think 0.3 and 0.4 eV too small, and two more junctions were left out since laboratories disagree. Its mean error was 0.58 eV in a value, more than the measured values' mean size of 0.34 eV, and 0.43 eV in a change between two junctions, which beats predicting no change (0.73 eV) only through one of the five. Two barriers calculated as 1.1 eV were measured as 0.16 and 0.30 eV, and one calculated as −0.54 eV as 0.15 eV. HSE06, which hadn't been chosen beforehand, did better on the same five, with 0.37 eV in a value and 0.16 eV in a change. The barrier for electrons did worse than predicting no change, with a mean error of 1.2 eV on six junctions, whose values were derived from valence offsets and gaps, or from tunnelling fits that their authors call underestimates (Kim et al., 2017 and 2019; Cho et al., 2021). Alloys and the gaps are unchecked.", "properties": {"barrier for holes": {"bar": "missed, with too few cases, an error in a change of 0.43 eV, against a bar of 0.35 and 0.73 for predicting no change, and an error in a value of 0.58 eV, against a bar of 0.17", "least_change_taken_as_resolved": "0.75 eV"}}, "failed": {"barrier for electrons": "an error in a change of 0.83 eV, against a bar of 0.13 and 0.27 for predicting no change"}}, "warnings": "An alloy is one small ordered cell, the interfaces are undoped, and the atoms don't vibrate. Whether a layer could be grown, or would relax its strain, separate or take another structure, is untested. Each bulk layer keeps a centre of inversion, so a ferroelectric is calculated unpolarised. The superlattice's free planes can polarise. In five junctions with a titanate, barring their moves in the plane changed the r²SCAN line-up by up to 0.05 eV. Relaxed in the DFT code's r²SCAN, eleven alloys' lattice constants lay from 0.1% below to 0.8% above the interpolated ones, so an alloy's strains can be out by that much. Two B cations in equal amounts are in rock-salt order, whose gap may be far from a random alloy's. The layers share an AO plane at one interface and a BO₂ plane at the other, and the barriers are the mean of the two. Those planes leave no charge even where the cations' valences differ, so any electron gas is left out.", "definitions": "The barrier for electrons is the second layer's conduction edge less the first's, and that for holes is the first's valence edge less the second's. Of the four methods, the last is the result, and the only one that the check against measurements speaks of. The substrate only sets the lattice in the plane. Strain is positive under tension, against a lattice that in an alloy is interpolated linearly between calculated ones.", "barriers_from_the_first_layer_into_the_second_eV": {"r²SCAN": {"electrons": 0.731, "holes": -0.686}, "HSE06": {"electrons": 0.511, "holes": -0.901}, "dielectric-dependent hybrid": {"electrons": 0.578, "holes": -0.757}, "that hybrid with spin–orbit coupling": {"electrons": 0.567, "holes": -0.763}}, "calculated_alignment": "staggered (type II)", "layers": [{"material": "Ba₀.₅Sr₀.₅Sn₀.₂₅Ti₀.₇₅O₃", "is_an_ordered_model_of_an_alloy": true, "strains_along_the_cell_vectors_in_the_plane_percent": [0.0, 0.0], "principal_strains_in_the_plane_percent": [0.0, 0.0], "strain_along_the_growth_percent": 0.1, "mean_bonds_A": {"Sn–O": 2.045, "Ti–O": 1.976}, "mean_B_O_B_angles_degrees": {"in the plane": 178.2, "across the plane": 180.0}, "electronic_permittivity_r2scan": 5.21, "share_of_exact_exchange": 0.192, "orbitals_of_the_edges_r2scan": {"valence": {"O 2p": 0.997}, "conduction": {"Ti 3d": 0.999}}, "gap_eV": {"r²SCAN": 2.291, "HSE06": 3.383, "dielectric-dependent hybrid": 3.593, "that hybrid with spin–orbit coupling": 3.589}, "structure_before_relaxing_A": {"symbols": ["O", "O", "O", "O", "O", "O", "O", "O", "O", "O", "O", "O", "Sn", "Ti", "Ti", "Ti", "Ba", "Sr", "Ba", "Sr"], "cell": [[5.635, 0.0, 0.0], [0.0, 5.635, 0.0], [0.0, 0.0, 7.969]], "positions": [[1.267875, 1.549625, -0.199227], [4.085375, 1.267875, 0.199227], [1.549625, 4.367125, -0.199227], [4.367125, 4.085375, 0.199227], [0.281747, 0.0, 1.99225], [2.535753, 2.8175, 1.99225], [1.267875, 1.549625, 4.183727], [4.085375, 1.267875, 3.785273], [1.549625, 4.367125, 4.183727], [4.367125, 4.085375, 3.785273], [-0.281747, 0.0, 5.97675], [3.099247, 2.8175, 5.97675], [0.0, 0.0, 0.0], [2.8175, 2.8175, 0.0], [0.0, 0.0, 3.9845], [2.8175, 2.8175, 3.9845], [2.8175, 0.0, 1.99225], [0.0, 2.8175, 1.99225], [2.8175, 0.0, 5.97675], [0.0, 2.8175, 5.97675]]}, "structure_after_relaxing_A": {"symbols": ["O", "O", "O", "O", "O", "O", "O", "O", "O", "O", "O", "O", "Sn", "Ti", "Ti", "Ti", "Ba", "Sr", "Ba", "Sr"], "cell": [[5.635, 0.0, 0.0], [0.0, 5.635, 0.0], [-0.000228, 5.1e-05, 7.977059]], "positions": [[1.418827, 1.467239, 7.976992], [4.212403, 1.46379, 0.000186], [1.422369, 4.171261, 7.976873], [4.215945, 4.167812, 6.7e-05], [5.7e-05, -8e-05, 2.051719], [2.817185, 2.817578, 2.013675], [1.387883, 1.430887, 3.988645], [4.24746, 1.431434, 3.988366], [1.387312, 4.203617, 3.988693], [4.246889, 4.204164, 3.988415], [5.634715, 0.00013, 5.92534], [2.817587, 2.817473, 5.963384], [0.0, 0.0, 0.0], [2.8175, 2.8175, 0.0], [-0.000114, 2.5e-05, 3.98853], [2.817386, 2.817525, 3.98853], [2.817368, 6.4e-05, 2.023221], [-6.4e-05, 2.817445, 2.039019], [2.817404, -1.3e-05, 5.953838], [-0.000164, 2.817606, 5.93804]]}}, {"material": "Ca₀.₅Pb₀.₅SnO₃", "is_an_ordered_model_of_an_alloy": true, "strains_along_the_cell_vectors_in_the_plane_percent": [-0.72, -0.72], "principal_strains_in_the_plane_percent": [-0.72, -0.72], "strain_along_the_growth_percent": 0.68, "mean_bonds_A": {"Sn–O": 2.061}, "mean_B_O_B_angles_degrees": {"in the plane": 152.3, "across the plane": 152.9}, "electronic_permittivity_r2scan": 4.7, "share_of_exact_exchange": 0.213, "orbitals_of_the_edges_r2scan": {"valence": {"O 2s": 0.007, "O 2p": 0.682, "Sn 5p": 0.011, "Pb 6s": 0.296}, "conduction": {"O 2s": 0.144, "O 2p": 0.273, "Sn 5s": 0.502, "Ca 4s": 0.024, "Pb 6s": 0.051}}, "gap_eV": {"r²SCAN": 2.335, "HSE06": 2.994, "dielectric-dependent hybrid": 3.414, "that hybrid with spin–orbit coupling": 3.393}, "structure_before_relaxing_A": {"symbols": ["O", "O", "O", "O", "O", "O", "O", "O", "O", "O", "O", "O", "Sn", "Sn", "Sn", "Sn", "Ca", "Pb", "Ca", "Pb"], "cell": [[5.635, 0.0, 0.0], [0.0, 5.635, 0.0], [0.0, 0.0, 8.061992]], "positions": [[1.267875, 1.549625, -0.201552], [4.085375, 1.267875, 0.201552], [1.549625, 4.367125, -0.201552], [4.367125, 4.085375, 0.201552], [0.281747, 0.0, 2.015498], [2.535753, 2.8175, 2.015498], [1.267875, 1.549625, 4.232548], [4.085375, 1.267875, 3.829444], [1.549625, 4.367125, 4.232548], [4.367125, 4.085375, 3.829444], [-0.281747, 0.0, 6.046494], [3.099247, 2.8175, 6.046494], [0.0, 0.0, 0.0], [2.8175, 2.8175, 0.0], [0.0, 0.0, 4.030996], [2.8175, 2.8175, 4.030996], [2.8175, 0.0, 2.015498], [0.0, 2.8175, 2.015498], [2.8175, 0.0, 6.046494], [0.0, 2.8175, 6.046494]]}, "structure_after_relaxing_A": {"symbols": ["O", "O", "O", "O", "O", "O", "O", "O", "O", "O", "O", "O", "Sn", "Sn", "Sn", "Sn", "Ca", "Pb", "Ca", "Pb"], "cell": [[5.635, 0.0, 0.0], [0.0, 5.635, 0.0], [0.0, 0.0, 8.081554]], "positions": [[1.207055, 1.604198, 7.739352], [3.948956, 1.140632, 0.377972], [1.686044, 4.494368, 7.703582], [4.427945, 4.030802, 0.342202], [0.520772, 0.004822, 2.020388], [2.417274, 3.027115, 2.020388], [1.207055, 1.604198, 4.382979], [3.948956, 1.140632, 3.662805], [1.686044, 4.494368, 4.418749], [4.427945, 4.030802, 3.698575], [5.114228, -0.004822, 6.061165], [3.217726, 2.607885, 6.061165], [-0.0, -0.0, 0.0], [2.8175, 2.8175, 0.0], [-0.0, -0.0, 4.040777], [2.8175, 2.8175, 4.040777], [2.86956, -0.223522, 2.020388], [-0.044828, 2.685808, 2.020388], [2.76544, 0.223522, 6.061165], [0.044828, 2.949192, 6.061165]]}}], "superlattice": {"thicknesses_A": {"Ba₀.₅Sr₀.₅Sn₀.₂₅Ti₀.₇₅O₃": 21.9, "Ca₀.₅Pb₀.₅SnO₃": 26.3}, "atoms_held": [1, 3, 6, 8, 11, 14, 17, 20, 23, 26, 29, 31, 34, 36, 39, 42, 45, 48, 51, 53, 56, 59, 63, 66, 70, 73, 76, 79, 82, 85, 89, 92, 95, 98, 102, 105, 108, 111, 115, 118], "structure_before_relaxing_A": {"symbols": ["O", "O", "O", "O", "O", "O", "O", "O", "O", "O", "O", "O", "O", "O", "O", "O", "O", "O", "O", "O", "O", "O", "O", "O", "O", "O", "O", "O", "O", "O", "O", "O", "O", "Sn", "Sn", "Sn", "Ti", "Ti", "Ti", "Ti", "Ti", "Ti", "Ti", "Ti", "Ba", "Ba", "Ba", "Sr", "Sr", "Sr", "Ba", "Ba", "Sr", "Sr", "Sr", "O", "O", "O", "O", "O", "O", "O", "O", "O", "O", "O", "O", "O", "O", "O", "O", "O", "O", "O", "O", "O", "O", "O", "O", "O", "O", "O", "O", "O", "O", "O", "O", "O", "O", "O", "O", "O", "O", "O", "Sn", "Sn", "Sn", "Sn", "Sn", "Sn", "Sn", "Sn", "Sn", "Sn", "Sn", "Sn", "Sn", "Ca", "Ca", "Ca", "Pb", "Pb", "Pb", "Ca", "Ca", "Ca", "Ca", "Pb", "Pb", "Pb"], "cell": [[5.635, 0.0, 0.0], [0.0, 5.635, 0.0], [-0.000627, 0.00014, 48.201963]], "positions": [[1.418428, 1.467328, 48.201896], [1.418827, 1.467239, 7.976992], [1.418599, 1.46729, 15.954051], [4.212175, 1.463841, 7.977245], [4.211947, 1.463892, 15.954304], [1.42197, 4.17135, 48.201777], [1.422369, 4.171261, 7.976873], [1.422141, 4.171312, 15.953932], [4.215717, 4.167863, 7.977126], [4.215489, 4.167914, 15.954185], [5.7e-05, 5.63492, 2.051719], [5.634829, 5.634971, 10.028778], [5.634601, 5.635022, 18.005837], [2.817185, 2.817578, 2.013675], [2.816957, 2.817629, 9.990734], [2.816729, 2.81768, 17.967793], [1.387883, 1.430887, 3.988645], [1.387655, 1.430938, 11.965704], [1.387427, 1.430989, 19.942763], [4.24746, 1.431434, 3.988366], [4.247232, 1.431485, 11.965425], [4.247004, 1.431536, 19.942484], [1.387312, 4.203617, 3.988693], [1.387084, 4.203668, 11.965752], [1.386856, 4.203719, 19.942811], [4.246889, 4.204164, 3.988415], [4.246661, 4.204215, 11.965474], [4.246433, 4.204266, 19.942533], [5.634715, 0.00013, 5.92534], [5.634487, 0.000181, 13.902399], [2.817587, 2.817473, 5.963384], [2.817359, 2.817524, 13.940443], [2.817131, 2.817575, 21.917502], [0.0, 0.0, -0.0], [5.634772, 5.1e-05, 7.977059], [5.634544, 0.000102, 15.954118], [2.817272, 2.817551, 7.977059], [2.817044, 2.817602, 15.954118], [5.634886, 2.5e-05, 3.98853], [5.634658, 7.6e-05, 11.965589], [5.63443, 0.000127, 19.942648], [2.817386, 2.817525, 3.98853], [2.817158, 2.817576, 11.965589], [2.81693, 2.817627, 19.942648], [2.817368, 6.4e-05, 2.023221], [2.81714, 0.000115, 10.00028], [2.816912, 0.000166, 17.977339], [5.634936, 2.817445, 2.039019], [5.634708, 2.817496, 10.016078], [5.63448, 2.817547, 17.993137], [2.817404, 5.634987, 5.953838], [2.817176, 5.635038, 13.930897], [5.634836, 2.817606, 5.93804], [5.634608, 2.817657, 13.915099], [5.63438, 2.817708, 21.892158], [1.206428, 1.604338, 23.615099], [1.206428, 1.604338, 31.696653], [1.206428, 1.604338, 39.778207], [3.948329, 1.140772, 24.335273], [3.948329, 1.140772, 32.416827], [3.948329, 1.140772, 40.498381], [3.948956, 1.140632, 0.377972], [1.685417, 4.494508, 23.579329], [1.685417, 4.494508, 31.660883], [1.685417, 4.494508, 39.742437], [4.427318, 4.030942, 24.299503], [4.427318, 4.030942, 32.381057], [4.427318, 4.030942, 40.462611], [4.427945, 4.030802, 0.342202], [0.520145, 0.004962, 25.977689], [0.520145, 0.004962, 34.059243], [0.520145, 0.004962, 42.140797], [2.416647, 3.027255, 25.977689], [2.416647, 3.027255, 34.059243], [2.416647, 3.027255, 42.140797], [1.206428, 1.604338, 28.34028], [1.206428, 1.604338, 36.421834], [1.206428, 1.604338, 44.503388], [3.948329, 1.140772, 27.620106], [3.948329, 1.140772, 35.70166], [3.948329, 1.140772, 43.783214], [1.685417, 4.494508, 28.37605], [1.685417, 4.494508, 36.457604], [1.685417, 4.494508, 44.539158], [4.427318, 4.030942, 27.655876], [4.427318, 4.030942, 35.73743], [4.427318, 4.030942, 43.818984], [5.113601, 5.630318, 21.936912], [5.113601, 5.630318, 30.018466], [5.113601, 5.630318, 38.10002], [5.113601, 5.630318, 46.181574], [3.217099, 2.608025, 30.018466], [3.217099, 2.608025, 38.10002], [3.217099, 2.608025, 46.181574], [5.634373, 0.00014, 23.957301], [5.634373, 0.00014, 32.038855], [5.634373, 0.00014, 40.120409], [2.816873, 2.81764, 23.957301], [2.816873, 2.81764, 32.038855], [2.816873, 2.81764, 40.120409], [2.8175, 2.8175, 0.0], [5.634373, 0.00014, 27.998078], [5.634373, 0.00014, 36.079632], [5.634373, 0.00014, 44.161186], [2.816873, 2.81764, 27.998078], [2.816873, 2.81764, 36.079632], [2.816873, 2.81764, 44.161186], [2.868933, 5.411618, 25.977689], [2.868933, 5.411618, 34.059243], [2.868933, 5.411618, 42.140797], [5.589545, 2.685948, 25.977689], [5.589545, 2.685948, 34.059243], [5.589545, 2.685948, 42.140797], [2.764813, 0.223662, 21.936912], [2.764813, 0.223662, 30.018466], [2.764813, 0.223662, 38.10002], [2.764813, 0.223662, 46.181574], [0.044201, 2.949332, 30.018466], [0.044201, 2.949332, 38.10002], [0.044201, 2.949332, 46.181574]]}, "structure_after_relaxing_A": {"symbols": ["O", "O", "O", "O", "O", "O", "O", "O", "O", "O", "O", "O", "O", "O", "O", "O", "O", "O", "O", "O", "O", "O", "O", "O", "O", "O", "O", "O", "O", "O", "O", "O", "O", "Sn", "Sn", "Sn", "Ti", "Ti", "Ti", "Ti", "Ti", "Ti", "Ti", "Ti", "Ba", "Ba", "Ba", "Sr", "Sr", "Sr", "Ba", "Ba", "Sr", "Sr", "Sr", "O", "O", "O", "O", "O", "O", "O", "O", "O", "O", "O", "O", "O", "O", "O", "O", "O", "O", "O", "O", "O", "O", "O", "O", "O", "O", "O", "O", "O", "O", "O", "O", "O", "O", "O", "O", "O", "O", "O", "Sn", "Sn", "Sn", "Sn", "Sn", "Sn", "Sn", "Sn", "Sn", "Sn", "Sn", "Sn", "Sn", "Ca", "Ca", "Ca", "Pb", "Pb", "Pb", "Ca", "Ca", "Ca", "Ca", "Pb", "Pb", "Pb"], "cell": [[5.635, 0.0, 0.0], [0.0, 5.635, 0.0], [-0.000627, 0.00014, 48.201963]], "positions": [[1.179406, 1.673835, 48.060359], [1.418827, 1.467239, 7.976992], [1.428899, 1.451756, 15.930764], [4.212175, 1.463841, 7.977245], [4.225072, 1.482194, 16.009025], [1.713693, 4.547231, 47.863499], [1.422369, 4.171261, 7.976873], [1.401614, 4.155138, 15.909644], [4.215717, 4.167863, 7.977126], [4.195032, 4.17928, 15.992363], [0.112237, 5.687591, 2.053804], [5.634829, 5.634971, 10.028778], [5.731386, 5.569573, 18.028106], [2.640315, 2.858999, 2.048153], [2.816957, 2.817629, 9.990734], [2.689699, 2.82434, 17.987064], [1.402455, 1.458203, 4.064718], [1.387655, 1.430938, 11.965704], [1.386195, 1.373612, 20.117533], [4.219821, 1.486626, 3.963204], [4.247232, 1.431485, 11.965425], [4.26132, 1.378761, 19.812674], [1.349962, 4.223858, 4.067006], [1.387084, 4.203668, 11.965752], [1.514793, 4.232404, 20.162395], [4.247858, 4.249399, 3.967265], [4.246661, 4.204215, 11.965474], [4.285729, 4.135036, 19.855504], [5.600737, 0.042948, 5.932458], [5.634487, 0.000181, 13.902399], [2.842692, 2.829538, 5.978775], [2.817359, 2.817524, 13.940443], [3.122716, 2.617124, 21.878811], [-0.00773, 0.016537, -0.050994], [5.634772, 5.1e-05, 7.977059], [5.631196, 0.001491, 15.971461], [2.817272, 2.817551, 7.977059], [2.791617, 2.824262, 15.964277], [5.639804, -0.119159, 3.989366], [5.634658, 7.6e-05, 11.965589], [5.61062, 0.134462, 19.998172], [2.790149, 2.720351, 4.021851], [2.817158, 2.817576, 11.965589], [2.860157, 2.945089, 19.96998], [2.822485, -0.031927, 2.058154], [2.81714, 0.000115, 10.00028], [2.813592, 0.027715, 17.994706], [5.630691, 2.721441, 2.131646], [5.634708, 2.817496, 10.016078], [5.633317, 2.85873, 17.960483], [2.815541, 5.613773, 5.972848], [2.817176, 5.635038, 13.930897], [5.617397, 2.77198, 5.971286], [5.634608, 2.817657, 13.915099], [5.65702, 2.954995, 21.821074], [1.151432, 1.656994, 23.621636], [1.206428, 1.604338, 31.696653], [1.213234, 1.602422, 39.764551], [3.922648, 1.085676, 24.246148], [3.948329, 1.140772, 32.416827], [3.953264, 1.144868, 40.493164], [3.990789, 1.190852, 0.103304], [1.715498, 4.505851, 23.509802], [1.685417, 4.494508, 31.660883], [1.683475, 4.491192, 39.725728], [4.508091, 3.947094, 24.12762], [4.427318, 4.030942, 32.381057], [4.42846, 4.036166, 40.453595], [4.529907, 3.968408, 0.233655], [0.507074, -0.028917, 25.947833], [0.520145, 0.004962, 34.059243], [0.53179, 0.003539, 42.11317], [2.445274, 3.040938, 25.935442], [2.416647, 3.027255, 34.059243], [2.423667, 3.034102, 42.120036], [1.206137, 1.606886, 28.302742], [1.206428, 1.604338, 36.421834], [1.21604, 1.615753, 44.46648], [3.943522, 1.1347, 27.595889], [3.948329, 1.140772, 35.70166], [3.95686, 1.13843, 43.794515], [1.688054, 4.495332, 28.351698], [1.685417, 4.494508, 36.457604], [1.724364, 4.52472, 44.489646], [4.431437, 4.029397, 27.633034], [4.427318, 4.030942, 35.73743], [4.453542, 4.025624, 43.8092], [5.25179, 5.610827, 21.891731], [5.11982, 5.634108, 30.007576], [5.113601, 5.630318, 38.10002], [5.183574, 5.598518, 46.132243], [3.212598, 2.607626, 30.006131], [3.217099, 2.608025, 38.10002], [3.180126, 2.658045, 46.144144], [5.663701, -0.005806, 23.924165], [5.634373, 0.00014, 32.038855], [5.637554, 0.002451, 40.107731], [2.812347, 2.80408, 23.905614], [2.816873, 2.81764, 32.038855], [2.820057, 2.820565, 40.109857], [2.84594, 2.860889, -0.028203], [5.631536, -0.000709, 27.979923], [5.634373, 0.00014, 36.079632], [5.665826, 0.002749, 44.121955], [2.824212, 2.81887, 27.974817], [2.816873, 2.81764, 36.079632], [2.817064, 2.829974, 44.130302], [2.864534, 5.419989, 25.950248], [2.868933, 5.411618, 34.059243], [2.879553, 5.418785, 42.136856], [5.609316, 2.69334, 25.91215], [5.589545, 2.685948, 34.059243], [5.594459, 2.691174, 42.127469], [2.821872, 0.205549, 21.843501], [2.764107, 0.220403, 30.007592], [2.764813, 0.223662, 38.10002], [2.828339, 0.242998, 46.127236], [0.048403, 2.943608, 30.002686], [0.044201, 2.949332, 38.10002], [0.012439, 2.948346, 46.205909]]}}, "run_times": ["r²SCAN relaxation of a strained layer in the DFT code, 4 runs (20 atoms): 37 to 108 s each on 16 vCPUs (AMD EPYC, Intel Xeon).", "r²SCAN bands and permittivity of a strained layer in the DFT code, 2 runs (20 atoms): 151 to 163 s each on 16 vCPUs (Intel Xeon).", "r²SCAN, HSE06, dielectric-dependent hybrid and spin–orbit levels of a strained layer in the DFT code, 2 runs (20 atoms): 335 to 508 s each on 16 vCPUs (Intel Xeon).", "r²SCAN relaxation of the superlattice (120 atoms): 318 s on 16 vCPUs (Intel Xeon)."]}